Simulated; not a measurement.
{"formula": "Mg2Sn2AsP3", "space_group": "C2", "property": "surface energy and band edges", "of": {"face": "(1 1 -1)", "terminations": ["MgSnAsP, with MgSnP2 at 2.10 Å beneath it as cut", "MgSnP2, with MgSnAsP at 2.10 Å beneath it as cut"]}, "method": {"name": "r²SCAN+rVV10 on a slab, with HSE06 for the band edges that are marked so", "program": "dft", "known_error": "In our tests on ten faces, ionisation energies were on average 0.4 eV off in HSE06 and 0.8 in r²SCAN, and up to 1.1 and 1.7 too low (MgO), and seven faces' affinities 0.3 and 0.4 eV off on average, and up to 0.9 and 1.2; the surface energy is untested."}, "notes": ["The band edges are the crystal's own, and leave out the face's states in the gap, which either side may hold.", "The cut breaks 4.1 Mg–P (2.53 to 2.54 Å), 2.1 Sn–As (2.59 Å) and 2.1 Sn–P (2.52 Å) bonds per nm², for the two new faces together.", "The slab's two sides differ, so its energy and stress are their means, and any pair of numbers is in the order of the terminations.", "The slab is bare and stoichiometric. A learned potential (PET-OMat) chose its cut and starting positions, from which r²SCAN+rVV10 relaxed it, with its middle held. A reconstruction may have been missed.", "The values leave out spin–orbit coupling.", "The remaining notes are on the crystal's structure and ground state.", "The gap in r²SCAN+rVV10 is typically 20 to 30% too narrow, by our tests."], "structure": {"cell": {"a": 12.981, "b": 5.911, "c": 5.949, "beta": 117.08}, "sites": [["Mg", "4c", 0.129, 0, 0.871], ["Sn", "4c", 0.1257, 0.4899, 0.3791], ["As", "2a", 0, 0.7481, 0], ["P", "2b", 0, 0.2456, 0.5], ["P", "4c", 0.2496, 0.2421, 0.2555]], "relaxed_in": "r²SCAN+rVV10", "starting_structure": "a calculated one from the Open Quantum Materials Database", "slab": {"atoms": 40, "thickness_A": 21.0, "surface_cell": {"a": 7.13, "b": 7.15, "gamma": 108.1}}}, "values": {"mean_surface_energy_J_per_m2": 0.88, "ionisation_energy_eV": [5.63, 5.44], "electron_affinity_eV": [4.06, 3.87], "ionisation_energy_hse06_eV": [5.83, 5.64], "electron_affinity_hse06_eV": [3.91, 3.72], "empty_surface_states_below_conduction_bottom_eV": 0.46, "mean_tensile_surface_stress_averaged_over_directions_N_per_m": 0.5, "outer_atoms_move_out_from_slab_middle_A": [{"Mg": -0.4, "Sn": -0.44, "P": 0.1, "As": 0.4}, {"Sn": -0.41, "P": {"least": 0.11, "greatest": 0.28}, "Mg": -0.36}]}, "ground_state": {"method": "r²SCAN+rVV10", "program": "dft", "energy_above_hull_meV_per_atom": 2, "magnetic_order": "none"}, "notes_on_the_results": {"notes": ["Another cut of this face gives 0.87 J/m², as the mean of its two sides."]}, "run_times": {"this_property": ["The learned potential PET-OMat, first guess at the structure, which DFT may not use (8 atoms): 17 s on 4 vCPUs (AMD EPYC).", "The learned potential PET-OMat, screening and relaxations of candidate slabs, 3 runs (at most 128 atoms): from 57 s (1 face) to 4.1 min (15 faces) on 16 vCPUs, summing to 6.0 min.", "r²SCAN+rVV10 single point, 14 runs: from 6 s (8 atoms, 54 k-points) to 2.8 min (64 atoms, 6 k-points, cell with vacuum) on 4 vCPUs, summing to 13 min.", "r²SCAN+rVV10 single point, 4 runs: from 10 s (16 atoms, 90 k-points) to 92 s (32 atoms, 80 k-points, cell with vacuum) on 16 vCPUs, summing to 2.5 min.", "r²SCAN+rVV10 single point, 3 runs: from 4 s (8 atoms, 1,040 k-points) to 9 s (64 atoms, 40 k-points, cell with vacuum) on one H100 GPU, summing to 18 s.", "r²SCAN+rVV10 relaxation in a fixed cell, 2 runs (cell with vacuum, 5 steps): 84 s (24 atoms, 9 k-points) and 4.4 min (48 atoms, 6 k-points) on 4 vCPUs (Intel Xeon).", "r²SCAN+rVV10 relaxation in a fixed cell, 3 runs (cell with vacuum): from 16 s (24 atoms, 9 k-points, 5 steps) to 92 s (48 atoms, 6 k-points, 6 steps) on 16 vCPUs, summing to 2.5 min.", "r²SCAN+rVV10 single point with band energies (40 atoms, 9 k-points, bands at 20 k-points, cell with vacuum): 34 s on 16 vCPUs (AMD EPYC).", "r²SCAN+rVV10 single point with band energies (8 atoms, 32 k-points, bands at 1 k-point): 5 s on 4 vCPUs (Intel Xeon 6975P-C).", "HSE06 single point with band energies (8 atoms, 48 k-points, bands at 2 k-points): 37 s on 16 vCPUs (Intel Xeon).", "r²SCAN+rVV10 single point with band energies (8 atoms, 48 k-points, bands at 1 k-point): 6 s on 4 vCPUs (Intel Xeon 6975P-C).", "r²SCAN+rVV10 single point with band energies, 5 runs (cell with vacuum): from 71 s (40 atoms, 9 k-points, bands at 20 k-points) to 5.1 min (64 atoms, 15 k-points, bands at 18 k-points) on 16 vCPUs, summing to 13 min.", "r²SCAN+rVV10 single point, 4 runs: from 26 s (24 atoms, 4 k-points, cell with vacuum) to 75 s (40 atoms, 9 k-points, cell with vacuum) on 4 vCPUs (Intel Xeon), summing to 2.8 min.", "r²SCAN+rVV10 single point, 12 runs (cell with vacuum): from 8 s (48 atoms, 3 k-points) to 3.4 min (32 atoms, 100 k-points) on 16 vCPUs, summing to 9.5 min.", "r²SCAN+rVV10 single point (8 atoms, 1,200 k-points): 4 s on one H100 GPU.", "HSE06 single point, 6 runs (cell with vacuum): from 25 s (24 atoms, 4 k-points) to 4.2 min (48 atoms, 6 k-points) on 16 vCPUs, summing to 10 min.", "r²SCAN+rVV10 relaxation in a fixed cell, 7 runs (cell with vacuum): from 23 s (48 atoms, 6 k-points, 6 steps) to 3.3 min (64 atoms, 8 k-points, 7 steps) on 16 vCPUs, summing to 10 min.", "Together these used 16 vCPU-hours and 21 s of an H100.", "These runs were for 8 cuts of its faces together."]}}